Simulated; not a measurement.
{"formula": "Ba2TiSnO6", "space_group": "Fm-3m", "property": "elastic stiffness", "method": {"name": "r²SCAN, from the stresses under strains of about 1% with the atoms relaxed, at 0 K", "program": "dft", "known_error": "In our tests of r²SCAN on semiconductors and insulators without moments, the bulk modulus was typically 6% from the measured one (167 crystals), and the shear modulus 4%, mostly too high (57)."}, "notes": ["The constants are the independent ones, in Voigt's notation.", "The first three moduli are a polycrystal's, as Hill's means of Reuss's and Voigt's bounds, and they give the sound speeds and the Debye temperature. The hydrostatic bulk modulus is a single crystal's, in the limit of zero pressure. The minimum conductivity is Cahill's estimate of what vibrations alone would carry in the same solid fully disordered, at high temperature, and isn't the crystal's.", "An elastically stable crystal can still have unstable vibrations.", "The values leave out spin–orbit coupling.", "The remaining notes are on the crystal's structure and ground state.", "In a wide-gap oxide of Ti, V, Nb, Ta, Mo or W, the gap in r²SCAN is typically 0 to 15% below the measured edge of absorption, by our tests."], "structure": {"cell": {"a": 8.124}, "sites": [["Ba", "8c", 0.25, 0.25, 0.25], ["Ti", "4a", 0, 0, 0], ["Sn", "4b", 0.5, 0.5, 0.5], ["O", "24e", 0.2441, 0, 0]], "relaxed_in": "r²SCAN", "starting_structure": "a calculated one from the Alexandria database"}, "values": {"bulk_modulus_GPa": 169, "shear_modulus_GPa": 108, "young_modulus_GPa": 267, "poisson_ratio": 0.24, "elastically_stable": true, "elastic_constants_GPa": {"C11": 299, "C12": 104, "C44": 116}, "density_g_per_cm3": 6.66, "hydrostatic_bulk_modulus_GPa": 169, "bulk_modulus_bounds_GPa": [169, 169], "shear_modulus_bounds_GPa": [108, 108], "universal_anisotropy_index": 0.04, "bulk_over_shear_modulus": 1.57, "young_moduli_along_x_y_z_GPa": [245, 245, 245], "linear_compressibilities_along_x_y_z_per_TPa": [1.97, 1.97, 1.97], "longitudinal_sound_speed_km_per_s": 6.86, "transverse_sound_speed_km_per_s": 4.03, "mean_sound_speed_km_per_s": 4.47, "debye_temperature_K": 560, "minimum_lattice_thermal_conductivity_W_per_m_K": 1.5}, "ground_state": {"method": "r²SCAN", "program": "dft", "energy_above_hull_meV_per_atom": 0, "magnetic_order": "none"}, "run_times": {"this_property": ["r²SCAN relaxation in a fixed cell for the elastic constants, 2 runs (10 atoms, 5×5×5 k-mesh, 4 steps): 13 to 15 s each on 4 vCPUs (AMD EPYC)."]}}